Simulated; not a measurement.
{"formula": "Ta3W2Pd", "space_group": "P4/mmm", "property": "Bader charges", "method": {"name": "r²SCAN, with Bader's analysis of the density", "program": "our DFT code", "known_error": "In our tests on over 100 crystals, our DFT code's and VASP's mean charges of an element differed by 0.01 e in the median, and by about 0.3 e at most, in perchlorates, where our DFT code's match a calculation with all the electrons."}, "notes": ["Sites are numbered by element in the order of the structure's list, and are given only where an element's atoms differ by 0.05 e or more.", "A Bader charge is not an oxidation state: in a salt it's usually smaller, and in an alloy it also counts how the atoms share the space.", "Our own script averages the atoms' charges, and gives any maximum of the density on a bond between two like atoms of a non-metal or metalloid to those atoms.", "Electrons between the atoms, as in an electride, count as an atom's unless the density has a maximum there.", "The values leave out spin–orbit coupling."], "structure": {"cell": {"a": 3.252, "c": 9.522}, "sites": [["Ta", "1a", 0, 0, 0], ["Ta", "2g", 0, 0, 0.327], ["W", "2h", 0.5, 0.5, 0.1709], ["Pd", "1d", 0.5, 0.5, 0.5]], "relaxed_in": "r²SCAN", "starting_structure": "a calculated one from the Alexandria database"}, "values": {"mean_charges_e": {"Ta": 0.87, "W": -0.71, "Pd": -1.17}, "charges_of_unlike_sites_e": {"Ta1": 0.77, "Ta2": 0.91}, "mean_basin_volumes_Å3": {"Ta": 14.7, "W": 18.7, "Pd": 19.1}}, "ground_state": {"method": "r²SCAN", "program": "our DFT code", "energy_above_hull_meV_per_atom": 80, "magnetic_order": "none"}, "run_times": {"this_property": ["Our DFT code, r²SCAN single point with Bader charges (6 atoms, 864 k-points): 34 s on 4 vCPUs (Intel Xeon)."]}}